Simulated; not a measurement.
{"formula": "YbNi2Zn3", "space_group": "P6/mmm", "property": "Bader charges", "method": {"name": "r²SCAN, with Bader's analysis of the density", "program": "our DFT code", "known_error": "In our tests on over 100 crystals, our DFT code's and VASP's mean charges of an element differed by 0.01 e in the median, and by about 0.3 e at most, in perchlorates, where our DFT code's match a calculation with all the electrons."}, "notes": ["A Bader charge is not an oxidation state: in a salt it's usually smaller, and in an alloy it also counts how the atoms share the space.", "Our own script averages the atoms' charges, and gives any maximum of the density on a bond between two like atoms of a non-metal or metalloid to those atoms.", "Electrons between the atoms, as in an electride, count as an atom's unless the density has a maximum there.", "The values leave out spin–orbit coupling.", "The remaining notes are on the crystal's structure and ground state.", "r²SCAN binds trivalent Yb too weakly, by about 0.6 eV for each Yb atom beyond its usual error, and divalent YbCl₂ by 0.4, in our tests against measurement. It also puts Yb's filled 4f levels too high, which narrows the gap of a compound of divalent Yb or closes it."], "caution": "The crystal's structure or ground state is in some doubt; see the notes after the results.", "values": {"mean_charges_e": {"Yb": 1.41, "Ni": -0.52, "Zn": -0.12}, "mean_basin_volumes_Å3": {"Yb": 16.2, "Ni": 14.7, "Zn": 14.9}}, "structure": {"cell": {"a": 5.137, "c": 3.946}, "sites": [["Yb", "1a", 0, 0, 0], ["Ni", "2c", "1/3", "2/3", 0], ["Zn", "3g", 0.5, 0, 0.5]], "relaxed_in": "r²SCAN", "starting_structure": "a calculated one from the Open Quantum Materials Database"}, "ground_state": {"method": "r²SCAN", "program": "our DFT code", "energy_above_hull_meV_per_atom": 19, "magnetic_order": "none"}, "notes_on_the_results": {"notes": ["The remaining notes are on the crystal's structure and ground state.", "The crystal lies 19 meV per atom above another structure of this formula, one built by analogy with a form of CaNi₂Zn₃, in space group P6/mmm too but with its atoms arranged differently.", "Spin–orbit coupling takes the ground state's density of states at the Fermi level from 0.63 to 1.01 per eV per atom. So large a change may come from a sharp peak, and is then unreliable."]}, "run_times": {"this_property": ["Our DFT code, r²SCAN single point with Bader charges (6 atoms, 1,300 k-points): 38 s on 4 vCPUs (Intel Xeon)."]}}